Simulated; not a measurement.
{"formula": "ZrNiSn", "space_group": "F-43m", "property": "the elastic constants, and the bulk, shear and Young's moduli", "method": {"name": "small strains, starting from the crystal as relaxed in rVV10", "program": "VASP 6.6.1", "run_in": "rVV10", "as_run": ["VASP strained the relaxed crystal, in rVV10."], "in_general": "The cell is strained slightly along each independent direction, its atoms are relaxed, and the elastic constants are read from the stresses, in the ground state's own method and magnetic order. The moduli are Hill's means for a dense polycrystal at 0 K. They say how a perfect crystal gives at first, and nothing of when it yields or breaks. Our DFT code, VASP or ABINIT gives the forces and stresses, and our own scripts fit the constants to them. Outside our DFT code they also relax the atoms, and they correct VASP's stress for its cutoff."}, "notes": ["VASP strained the relaxed crystal, in rVV10."], "values": {"bulk_modulus_in_GPa": 118, "shear_modulus_in_GPa": 70, "Young's_modulus_in_GPa": 175}, "structure": {"cell": {"a": 6.192}, "sites": [["Zr", "4a", 0, 0, 0], ["Ni", "4c", 0.25, 0.25, 0.25], ["Sn", "4b", 0.5, 0.5, 0.5]], "relaxed_in": "rVV10", "starting_structure": "a calculated one from the Materials Project"}, "notes_on_the_results": {"notes": ["Elastic constants in GPa (atoms relaxed under strains of about 1%): C₁₁ = 222, C₁₂ = 66.4, C₄₄ = 65.2.", "A polycrystal, by Hill's mean: bulk modulus 118 GPa, shear modulus 70.0 GPa, Young's modulus 175 GPa, Poisson's ratio 0.25."]}, "run_times": {"this_calculation": ["The learned potential PET-OMat, finite-difference Hessian to precondition DFT's relaxation, 2 runs (3 atoms): 9 to 10 s each on 4 vCPUs (Intel Xeon).", "VASP, rVV10 relaxation in a fixed cell for the elastic constants, 2 runs (3 atoms, 1,024 k-points, 3 steps): 1.7 to 2.8 min each on 16 vCPUs.", "Together these used 74 vCPU-minutes."]}}